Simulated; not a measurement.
{"series": "surface segregation, as the dopant changes (its sublattice: C sites; crystal: 4H-SiC; face: (0001); cover: H)", "what_changes": "the dopant", "about": "These values are gathered from the members' own records, and the series may have further members that aren't given here. A pair of members is compared in the methods that have both. The methods disagree on it if two put it in opposite orders, each by more than any stated margin, and it's otherwise too close to tell if one is within that margin. Signs are counted likewise. A percentage is null where the mean size is within the margin. Agreement between methods doesn't show that they're right.", "quantities": [{"quantity": "the segregation energy from a deep layer to the lowest site in the outermost layer of the atoms that it replaces, with any cover left in place, in eV", "methods_and_checks": ["Plane-wave PAW DFT on slabs in VASP 6.6.1, with no zero-point terms. The structures were relaxed with r²SCAN+rVV10, and any other method is a single point on those. This sort of step missed our check against measurements. Against 6 measured segregation enthalpies on Si(001) and Ge(001), r²SCAN+rVV10 was off by 0.29 eV on average (53% of their mean size), and too low in 4. On the same structures the error was 0.30 eV (53%) in HSE06-D3(BJ), 0.26 eV (47%) in rev-vdW-DF2, 0.28 eV (51%) in RPBE. Of 9 differences over 0.3 eV between those cases, r²SCAN+rVV10 had the right sign in 8, and was off by 0.39 eV (72%) on average. The references are all one laboratory's, from growth that may not have reached equilibrium, and no compound was checked. These checks, and any counts of repeated searches, are from calculations in our DFT code, another code. On our DFT code's structures for 81 cases, VASP's barriers and energies differed from that code's by a mean 0.016 eV in r²SCAN+rVV10 (1.4% of their mean size), by 0.009 eV or less in HSE06-D3(BJ) and RPBE (under 1%), and by 0.031 eV in rev-vdW-DF2 (3%). In the 38 quickest of 64 cases that were repeated whole, r²SCAN+rVV10's values differed by a median 0.013 eV (1%). But three of those searches ended with another path or site, and had values up to fourfold, or 1.5 eV, apart. RPBE has no dispersion term, so can put a state that dispersion binds, as it does a large adsorbed molecule, far too high. The methods' agreement is therefore also counted without it. "], "members": [{"member": "O", "note": "Its own record lists a doubt.", "r²SCAN+rVV10": -0.82, "HSE06-D3(BJ)": -0.86, "rev-vdW-DF2": -0.7, "RPBE": -0.7}, {"member": "P", "note": "Its own record lists a doubt.", "r²SCAN+rVV10": -0.63, "HSE06-D3(BJ)": -0.52, "rev-vdW-DF2": -0.55, "RPBE": -0.56}], "agreement": {"margin": 0.03, "all methods but RPBE": {"on_each_member's_sign": {"agree": 2, "disagree": 0}, "on_each_pair's_order": {"agree": 1, "disagree": 0}}, "all methods": {"on_each_member's_sign": {"agree": 2, "disagree": 0}, "on_each_pair's_order": {"agree": 1, "disagree": 0}}, "HSE06-D3(BJ) against r²SCAN+rVV10": {"on_each_member's_sign": {"agree": 2, "disagree": 0}, "on_each_pair's_order": {"agree": 1, "disagree": 0}, "mean_difference": 0.035, "mean_absolute_difference_as_percent_of_the_mean_size": 10.3, "mean_absolute_difference_in_changes_between_members_as_percent_of_their_mean_size": 78.9}, "rev-vdW-DF2 against r²SCAN+rVV10": {"on_each_member's_sign": {"agree": 2, "disagree": 0}, "on_each_pair's_order": {"agree": 1, "disagree": 0}, "mean_difference": 0.1, "mean_absolute_difference_as_percent_of_the_mean_size": 13.8, "mean_absolute_difference_in_changes_between_members_as_percent_of_their_mean_size": 21.1}, "RPBE against r²SCAN+rVV10": {"on_each_member's_sign": {"agree": 2, "disagree": 0}, "on_each_pair's_order": {"agree": 1, "disagree": 0}, "mean_difference": 0.095, "mean_absolute_difference_as_percent_of_the_mean_size": 13.1, "mean_absolute_difference_in_changes_between_members_as_percent_of_their_mean_size": 26.3}}}, {"quantity": "the segregation energy from a deep layer to the lowest site in the second outermost layer of the atoms that it replaces, with any cover left in place, in eV", "methods_and_checks": ["Plane-wave PAW DFT on slabs in VASP 6.6.1, with no zero-point terms. The structures were relaxed with r²SCAN+rVV10, and any other method is a single point on those. This sort of step missed our check against measurements. Against 6 measured segregation enthalpies on Si(001) and Ge(001), r²SCAN+rVV10 was off by 0.29 eV on average (53% of their mean size), and too low in 4. On the same structures the error was 0.30 eV (53%) in HSE06-D3(BJ), 0.26 eV (47%) in rev-vdW-DF2, 0.28 eV (51%) in RPBE. Of 9 differences over 0.3 eV between those cases, r²SCAN+rVV10 had the right sign in 8, and was off by 0.39 eV (72%) on average. The references are all one laboratory's, from growth that may not have reached equilibrium, and no compound was checked. These checks, and any counts of repeated searches, are from calculations in our DFT code, another code. On our DFT code's structures for 81 cases, VASP's barriers and energies differed from that code's by a mean 0.016 eV in r²SCAN+rVV10 (1.4% of their mean size), by 0.009 eV or less in HSE06-D3(BJ) and RPBE (under 1%), and by 0.031 eV in rev-vdW-DF2 (3%). In the 38 quickest of 64 cases that were repeated whole, r²SCAN+rVV10's values differed by a median 0.013 eV (1%). But three of those searches ended with another path or site, and had values up to fourfold, or 1.5 eV, apart. RPBE has no dispersion term, so can put a state that dispersion binds, as it does a large adsorbed molecule, far too high. The methods' agreement is therefore also counted without it. "], "members": [{"member": "O", "note": "Its own record lists a doubt.", "r²SCAN+rVV10": -0.14, "HSE06-D3(BJ)": -0.13, "rev-vdW-DF2": -0.08, "RPBE": -0.12}, {"member": "P", "note": "Its own record lists a doubt.", "r²SCAN+rVV10": -0.11, "HSE06-D3(BJ)": -0.07, "rev-vdW-DF2": -0.11, "RPBE": -0.12}], "agreement": {"margin": 0.03, "all methods but RPBE": {"on_each_member's_sign": {"agree": 2, "disagree": 0}, "on_each_pair's_order": {"agree": 0, "disagree": 0, "too_close_to_tell": 1}}, "all methods": {"on_each_member's_sign": {"agree": 2, "disagree": 0}, "on_each_pair's_order": {"agree": 0, "disagree": 0, "too_close_to_tell": 1}}, "HSE06-D3(BJ) against r²SCAN+rVV10": {"on_each_member's_sign": {"agree": 2, "disagree": 0}, "on_each_pair's_order": {"agree": 0, "disagree": 0, "too_close_to_tell": 1}, "mean_difference": 0.025, "mean_absolute_difference_as_percent_of_the_mean_size": 20.0, "mean_absolute_difference_in_changes_between_members_as_percent_of_their_mean_size": 100.0}, "rev-vdW-DF2 against r²SCAN+rVV10": {"on_each_member's_sign": {"agree": 2, "disagree": 0}, "on_each_pair's_order": {"agree": 0, "disagree": 0, "too_close_to_tell": 1}, "mean_difference": 0.03, "mean_absolute_difference_as_percent_of_the_mean_size": 24.0, "mean_absolute_difference_in_changes_between_members_as_percent_of_their_mean_size": 200.0}, "RPBE against r²SCAN+rVV10": {"on_each_member's_sign": {"agree": 2, "disagree": 0}, "on_each_pair's_order": {"agree": 0, "disagree": 0, "too_close_to_tell": 1}, "mean_difference": 0.005, "mean_absolute_difference_as_percent_of_the_mean_size": 12.0, "mean_absolute_difference_in_changes_between_members_as_percent_of_their_mean_size": 100.0}}}]}